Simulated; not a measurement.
{"formula": "K3AsS4", "space_group": "Pnma", "property": "surface energy and band edges", "of": {"face": "(0 1 1)", "termination": "S, with KS at 0.86 Å beneath it as cut"}, "method": {"name": "r²SCAN+rVV10 on a slab, with HSE06 for the band edges that are marked so", "program": "dft", "known_error": "In our tests on ten faces, ionisation energies were on average 0.4 eV off in HSE06 and 0.8 in r²SCAN, and up to 1.1 and 1.7 too low (MgO), and seven faces' affinities 0.3 and 0.4 eV off on average, and up to 0.9 and 1.2; the surface energy is untested."}, "notes": ["The cut breaks 15.8 K–S (3.24 to 3.65 Å) bonds per nm², for the two new faces together.", "The slab is bare and stoichiometric. A learned potential (PET-OMat) chose its cut and starting positions, from which r²SCAN+rVV10 relaxed it, with its middle held. A reconstruction may have been missed.", "The remaining notes are on the crystal's structure and ground state.", "The gap in r²SCAN+rVV10 is typically 20 to 30% too narrow, by our tests."], "values": {"surface_energy_J_per_m2": 0.33, "ionisation_energy_eV": 5.35, "electron_affinity_eV": 2.82, "ionisation_energy_hse06_eV": 5.79, "electron_affinity_hse06_eV": 2.49, "gap_at_face_eV": 2.53, "tensile_surface_stress_averaged_over_directions_N_per_m": -0.1, "outer_atoms_move_out_from_slab_middle_A": {"S": -0.05}}, "structure": {"cell": {"a": 9.045, "b": 10.523, "c": 9.244}, "sites": [["K", "4c", 0.1406, 0.25, 0.0842], ["K", "8d", 0.0554, 0.5435, 0.299], ["As", "4c", 0.2198, 0.25, 0.5209], ["S", "4c", 0.0043, 0.25, 0.4142], ["S", "4c", 0.1896, 0.25, 0.7536], ["S", "8d", 0.161, 0.5793, 0.9617]], "relaxed_in": "r²SCAN+rVV10", "starting_structure": "a calculated one from the Materials Project", "slab": {"atoms": 96, "thickness_A": 20.8, "surface_cell": {"a": 9.04, "b": 14.01, "gamma": 90.0}}}, "ground_state": {"method": "r²SCAN+rVV10", "program": "dft", "energy_above_hull_meV_per_atom": 0, "magnetic_order": "none"}, "notes_on_the_results": {"notes": ["Another cut of this face gives 0.37 J/m².", "The remaining notes are on the crystal's structure and ground state.", "The crystal's relaxation began in space group Pna2_1 with 32 atoms in the primitive cell, and ended within 0.03 Å of the higher symmetry of space group Pnma.", "An estimate puts this formula's other structure higher. It rests on a stored DFT result in the DFT code's r²SCAN, shifted by a fit to the scale of the DFT code's r²SCAN+rVV10. Only the shift depends on a structure that a learned potential relaxed."]}, "run_times": {"this_property": ["The learned potential PET-OMat, first guess at the structure, which DFT may not use (32 atoms): 11 s on 4 vCPUs (AMD EPYC).", "The learned potential PET-OMat, screening and relaxations of candidate slabs, 3 runs (at most 128 atoms): from 1.9 min (1 face) to 18 min (14 faces) on 16 vCPUs (AMD EPYC), summing to 22 min.", "r²SCAN+rVV10 relaxation in a fixed cell, 8 runs (4 k-points, cell with vacuum): from 43 s (32 atoms, 6 steps) to 93 s (96 atoms, 5 steps) on 16 vCPUs (Intel Xeon), summing to 8.5 min.", "r²SCAN+rVV10 single point, 15 runs: from 10 s (32 atoms, 3×3×3 k-mesh) to 85 s (96 atoms, 6 k-points, cell with vacuum) on 16 vCPUs (Intel Xeon), summing to 9.2 min.", "r²SCAN+rVV10 single point with band energies, 5 runs: from 14 s (32 atoms, 3×3×3 k-mesh, bands at 1 k-point) to 4.0 min (96 atoms, 6 k-points, bands at 12 k-points, cell with vacuum) on 16 vCPUs (Intel Xeon), summing to 12 min.", "r²SCAN+rVV10 single point with band energies (32 atoms, 8 k-points, bands at 1 k-point): 19 s on 4 vCPUs (Intel Xeon).", "HSE06 single point with band energies (32 atoms, 12 k-points, bands at 1 k-point): 23 s on 32 vCPUs (Intel Xeon).", "HSE06 single point, 4 runs (cell with vacuum): from 76 s (32 atoms, 4 k-points) to 3.4 min (64 atoms, 4 k-points) on 16 vCPUs (Intel Xeon), summing to 9.7 min.", "Together these used 16 vCPU-hours.", "These runs were for 4 cuts of its faces together."]}}